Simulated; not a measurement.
{"formula": "Sr2CrReO6", "space_group": "Fm-3m", "property": "band gap", "method": {"name": "HSE06, without phonons or spin–orbit coupling", "program": "dft", "known_error": "In our tests HSE06 and r²SCAN disagreed on which magnets are half-metals, as on Co₂MnSi and Co₂FeSi, and we have no test of one spin's gap against measurement."}, "notes": ["Those differ slightly, which adds to the error of any difference between the runs, and can by itself fail a check.", "HSE06 exaggerates a metal's splitting of the spins, and can make a half-metal of one that really has no such gap, or no moments.", "The calculation keeps the crystal's symmetry, so it could miss a gap that needs orbitals or charges to order, or atoms to pair.", "Spin–orbit coupling, which is left out, can open a gap in a partly filled 4d or 5d shell.", "An atomic sphere holds only a third to three quarters of a 4d or 5d ion's spin.", "The remaining notes are on the crystal's structure and ground state.", "The magnetic orders were compared without spin–orbit coupling, which is strong on Re, and can change which is lowest.", "r²SCAN+U can choose the wrong magnetic order, or give one to a crystal that really has none."], "caution": "The crystal's structure or ground state is in some doubt; see the notes after the results.", "structure": {"cell": {"a": 7.818}, "sites": [["Sr", "8c", 0.25, 0.25, 0.25], ["Cr", "4a", 0, 0, 0], ["Re", "4b", 0.5, 0.5, 0.5], ["O", "24e", 0.2508, 0, 0]], "relaxed_in": "r²SCAN+U (U = 1 eV on Cr)", "starting_structure": "a calculated one from the Materials Cloud three-dimensional crystals database, as copied in the data set Massive Atomic Diversity"}, "values": {"band_gap_eV": 0.0, "gap_of_one_spin_eV": 3.82, "sizes_of_the_largest_moments_within_atomic_spheres_μB": {"Cr": 2.32, "Re": 0.9}}, "measured": ["Measured on Sr2CrReO6 (Fm-3m): band gap 0.21 eV (film, optical absorption and electrical transport)."], "ground_state": {"method": "r²SCAN+U", "program": "dft", "energy_above_hull_meV_per_atom": 0, "band_gap_eV": 0.0, "band_gap_with_spin_orbit_eV": 0.0, "magnetic_order": "ferrimagnetic"}, "notes_on_the_results": {"notes": ["It is a half-metal in HSE06: the majority spin has a gap of 3.82 eV, with the Fermi level about 1.9 eV above the gap's lower edge.", "In r²SCAN+U it is a half-metal too.", "The remaining notes are on the crystal's structure and ground state.", "The crystal comes out as a metal with its U, which suits insulators: a U favours moments, and an order of charges or orbitals that would open a gap can be missed."]}, "run_times": {"this_property": ["HSE06 single point with band energies, 2 runs (10 atoms, 5×5×5 k-mesh, bands at 5 k-points, spin-polarised): 84 to 98 s each on 16 vCPUs (AMD EPYC).", "PBEsol+U single point, 3 runs (10 atoms, 3×3×3 k-mesh, spin-polarised): 4 s each on 4 vCPUs (AMD EPYC), summing to 12 s.", "PBEsol+U search for the lowest filling of the orbitals (10 atoms, 3×3×3 k-mesh, spin-polarised, light settings): 17 s on 4 vCPUs (AMD EPYC).", "PBEsol+U single point (10 atoms, 3×3×3 k-mesh, spin-polarised): 6 s on 4 vCPUs (AMD EPYC).", "Together these used 51 vCPU-minutes."]}}